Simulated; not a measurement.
{"formula": "HfZr3O8", "space_group": "P1", "property": "vacancy", "of": {"defect": "Hf vacancy", "charge": 0}, "method": {"name": "r²SCAN supercell, relaxed in a fixed cell", "program": "dft", "known_error": "In 25 pure metals the vacancy's energy was 0.3 eV from the measured one on average and up to 1.1 eV off, and five vacancies other than O's in compounds with a gap were 0.2 to 1.1 eV too low; no alloy or metallic compound was checked, and of magnetic compounds only two oxides, whose O vacancies were 0.3 and 0.9 eV too high."}, "notes": ["Those differ slightly, which adds to the error of any difference between the runs, and can by itself fail a check.", "It is in a supercell of 96 atoms that repeats every 10.6 Å.", "In the compound the chemical potential of Hf is at most its element's, and wherever it is lower, the vacancy costs less by as much.", "Only the neutral defect was calculated, though in a crystal with a gap a charged one may cost less.", "The values leave out spin–orbit coupling.", "The remaining notes are on the crystal's structure and ground state.", "The gap in r²SCAN is typically 20 to 30% too narrow, by our tests."], "caution": "Some of these results are doubtful; see the notes after them.", "structure": {"cell": {"a": 5.062, "b": 5.088, "c": 5.276, "alpha": 89.92, "beta": 89.98, "gamma": 89.85}, "sites": [["Hf", "1a", 0, 0, 0], ["Zr", "1a", 0.0015, 0.4996, 0.5627], ["Zr", "1a", 0.534, 0.9992, 0.501], ["Zr", "1a", 0.5339, 0.4999, 0.0624], ["O", "1a", 0.1996, 0.8585, 0.6688], ["O", "1a", 0.2, 0.3551, 0.8999], ["O", "1a", 0.3337, 0.8597, 0.1672], ["O", "1a", 0.3392, 0.361, 0.4006], ["O", "1a", 0.732, 0.7508, 0.8025], ["O", "1a", 0.7329, 0.2495, 0.7626], ["O", "1a", 0.8059, 0.7519, 0.3005], ["O", "1a", 0.807, 0.2502, 0.261]], "relaxed_in": "r²SCAN", "starting_structure": "an ordered model of a disordered alloy, made by putting other elements into a structure from the Materials Project or the Crystallography Open Database and relaxing it with the learned potential PET-OMat"}, "values": {"formation_energy_with_its_atom_put_in_its_element_eV": 15.6, "element_as": "hcp Hf (space group P6_3/mmc)", "change_of_net_moment_muB": 0.0}, "ground_state": {"method": "r²SCAN", "program": "dft", "energy_above_hull_meV_per_atom": 18, "magnetic_order": "none"}, "notes_on_the_results": {"notes": ["With no atom moved, it would take 20.22 eV in a run without spin, and perhaps far less with spin.", "Relaxing moves the nearest atoms: 7 O by between 1.15 Å inwards and 0.29 Å outwards. That counts only the distance from the site, and the whole move is up to 2.13 Å. The distances that shorten by 0.4 Å or more, to under 3.6 Å, are 1 O–O from 2.96 to 1.43 Å, 1 O–O from 3.36 to 1.45 Å, 1 O–Zr from 5.22 to 3.15 Å, 1 O–Zr from 4.22 to 3.20 Å, 1 O–Zr from 4.85 to 3.23 Å, 1 O–Zr from 4.47 to 3.55 Å and 4 more, which may include new bonds.", "The crystal's gap in r²SCAN is 4.43 eV, and the vacancy leaves 2.0 empty states in it, about 4.1 eV above the valence band. Its filled levels lie up to about 0.3 eV above the valence band.", "A learned potential (PET-OMat) gave DFT its first guess. It also pushed the atoms around this vacancy to look for other minima, and found 17 low ones, of which DFT took the six lowest. One of those led DFT to the form that counts. Such a search can miss a still lower one. Six further starting structures for DFT had a new bond or two between the vacancy's anions. Those gave no clearly lower form. Also relaxed: the same site from another pushed guess, 0.24 eV higher (its largest move is O's 1.90 Å and its shortest new contact is O–O at 1.22 Å); the same site from another pushed guess, 0.29 eV higher (its largest move is O's 1.46 Å and its shortest new contact is O–O at 1.24 Å); the same site from another pushed guess, 0.64 eV higher (its largest move is O's 1.41 Å, its shortest new contact is O–O at 1.45 Å and its highest filled level lies about 0.7 eV above the valence band); the same site from another pushed guess, 0.81 eV higher; the same site from another pushed guess, 0.99 eV higher; the same site from a starting structure with bonded anions, 1.22 eV higher; the same site from the undistorted crystal, 1.54 eV higher; the same site from a starting structure with bonded anions, 1.72 eV higher; the same site from a starting structure with bonded anions, 2.44 eV higher; the same site from a starting structure with bonded anions, 2.62 eV higher."]}, "run_times": {"this_property": ["The learned potential PET-OMat, relaxations of a supercell with a vacancy (95 atoms, 1 defect position): 85 s on 16 vCPUs (Intel Xeon).", "r²SCAN relaxation in a fixed cell, 22 runs (8 k-points): from 68 s (96 atoms, 6 steps) to 5.6 min (95 atoms, spin-polarised, 14 steps) on 16 vCPUs (AMD EPYC), summing to 60 min.", "r²SCAN single point, 34 runs: from 12 s (12 atoms, 216 k-points) to 2.3 min (95 atoms, 8 k-points, spin-polarised) on 16 vCPUs, summing to 46 min.", "r²SCAN single point (12 atoms, 64 k-points): 14 s on 4 vCPUs (AMD EPYC).", "r²SCAN single point, 6 runs (95 atoms, 8 k-points, spin-polarised): 3.5 to 6.2 min each on 16 vCPUs (AMD EPYC), summing to 31 min.", "r²SCAN single point (95 atoms, 8 k-points, spin-polarised): 7.9 min on 32 vCPUs (AMD EPYC).", "r²SCAN single point, with its SCF unconverged (95 atoms, 8 k-points, spin-polarised): 26 min on 16 vCPUs (AMD EPYC).", "Together these used 48 vCPU-hours.", "Its runs, timed or not, include those on the perfect crystal, but not any shared ones behind its element's energy."]}}